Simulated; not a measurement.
{"material": "SnS on PtTe₂", "family": "stacked monolayers of unlike semiconductors", "design": {"first": "PtTe2", "second": "SnS"}, "what": "The band offsets of one monolayer on another. The barrier for an electron is the second sheet's conduction edge less the first's, and for a hole the first's valence edge less the second's. Where a sheet's two faces are of different elements, the one named last faces the other sheet. A polar sheet's free structure may be given either way up. No sheet's stability was tested. Structures are Cartesian, in Å.", "method": "Each free sheet is relaxed in r²SCAN+rVV10 within its structure type, after a rough relaxation in PBEsol. Its band edges against the vacuum are HSE06's, with r²SCAN's shift by spin–orbit coupling. A slightly strained common cell, relaxed in r²SCAN+rVV10, adds the dipole that joining makes. It stands for a twisted or incommensurate stack, on which the spacing and binding depend. The sheets' mixing of states and screening of each other are left out, as are excitons, and an alloy is one ordered cell. All is in VASP, without spin polarisation.", "check_against_measurements": {"summary": "No barrier for electrons was scored against a measurement in this family. Five between dichalcogenides of Mo, W or Pt were missed by 0.07 eV on average (Baranowski 2017, Li 2021, Catanzaro 2023, Zhao 2024, Zhang 2025). The one that was found for another sheet, from MoS₂ into BN, is converted from two measurements for holes that disagree (Xing 2020, Huberich 2026), and the calculation is 1.3 eV under their mean. The barrier for holes failed its check, mostly through doubtful measurements that it missed by up to 2.8 eV, as from WSe₂ into SnS₂ (Zribi 2019). It was 0.4 to 0.5 eV too small into BN from three dichalcogenides (Ulstrup 2019, Sushko 2020, Magorrian 2022), and 0.4 too large from MoSe₂ into PbI₂ (Xiao 2020). From WS₂ into GaS it is 0.97 eV, against 0.58 for stoichiometric GaS and 0.92 for a sulphur-poor film (Lu 2021). The least change below is a guess from those misses. No binding energy was checked.", "properties": {"barrier for electrons": {"bar": "unchecked", "least_change_taken_as_resolved": "0.6 eV"}}, "failed": {"barrier for holes": "an error in a change of 1.12 eV, against a bar of 0.35 and 1.07 for predicting no change, mostly through three doubtful measurements among nine"}}, "first": {"name": "PtTe2", "formula": "PtTe2", "structure_type": "octahedra, like CdI₂", "edges_against_the_facing_vacuum_eV": {"r2SCAN": {"valence": -4.886, "conduction": -4.085}, "HSE06": {"valence": -4.987, "conduction": -3.945}, "HSE06_with_spin_orbit_shift": {"valence": -4.587, "conduction": -3.94}}, "edges_in_this_cell's_zone": ["Γ", "0.79 Å⁻¹ from Γ"], "gap_eV": 0.646, "least_direct_gap_eV": 1.376, "vacuum_rise_from_far_to_facing_side_eV": 0.0, "before_relaxing": {"symbols": ["Te", "Pt", "Te"], "cell": [[3.9182, 0.0, 0.0], [-1.9591, 3.393261, 0.0], [0.0, 0.0, 17.092035]], "positions": [[0.0, 2.262174, 7.0], [0.0, 0.0, 8.546017], [1.9591, 1.131087, 10.092035]]}, "relaxed": {"symbols": ["Te", "Pt", "Te"], "cell": [[3.96068, 0.0, 0.0], [-1.98034, 3.43005, 0.0], [0.0, 0.0, 16.809308]], "positions": [[-0.0, 2.2867, 7.0], [-0.0, 0.0, 8.404654], [1.98034, 1.14335, 9.809308]]}}, "second": {"name": "SnS", "formula": "SnS", "structure_type": "puckered, like black phosphorus", "edges_against_the_facing_vacuum_eV": {"r2SCAN": {"valence": -4.925, "conduction": -3.03}, "HSE06": {"valence": -5.128, "conduction": -2.912}, "HSE06_with_spin_orbit_shift": {"valence": -5.123, "conduction": -2.997}}, "edges_in_this_cell's_zone": ["0.56 Å⁻¹ from Γ", "0.66 Å⁻¹ from Γ"], "gap_eV": 2.126, "least_direct_gap_eV": 2.324, "vacuum_rise_from_far_to_facing_side_eV": -0.0, "before_relaxing": {"symbols": ["Sn", "S", "Sn", "S"], "cell": [[4.026, 0.0, 0.0], [0.0, 4.4408, 0.0], [0.0, 0.0, 16.5864]], "positions": [[0.0, 0.177632, 9.5864], [2.013, 2.042768, 9.5864], [2.013, 2.398032, 7.0], [0.0, -0.177632, 7.0]]}, "relaxed": {"symbols": ["Sn", "S", "Sn", "S"], "cell": [[3.966142, 0.0, 0.0], [0.0, 4.347258, 0.0], [0.0, 0.0, 16.953471]], "positions": [[0.0, 0.215361, 9.953471], [1.983071, 1.958268, 9.53263], [1.983071, 2.38899, 7.0], [0.0, 4.131897, 7.420841]]}}, "alignment": "type I, with both carriers lowest in PtTe₂", "barriers_from_first_into_second_eV": {"electron": 0.81, "hole": 0.67}, "stack": {"principal_strains": [[0.014, -0.0061], [0.0062, -0.0134]], "spacing_A": 3.388, "rigid_binding_meV_per_A2": 20.4, "rise_of_second_sheet_by_the_dipole_eV": -0.133, "before_relaxing": {"symbols": ["Te", "Pt", "Te", "Te", "Pt", "Te", "Te", "Pt", "Te", "Te", "Pt", "Te", "Te", "Pt", "Te", "Te", "Pt", "Te", "Te", "Pt", "Te", "Te", "Pt", "Te", "Te", "Pt", "Te", "Te", "Pt", "Te", "Te", "Pt", "Te", "Te", "Pt", "Te", "Te", "Pt", "Te", "Te", "Pt", "Te", "Te", "Pt", "Te", "Sn", "S", "Sn", "S", "Sn", "S", "Sn", "S", "Sn", "S", "Sn", "S", "Sn", "S", "Sn", "S", "Sn", "S", "Sn", "S", "Sn", "S", "Sn", "S", "Sn", "S", "Sn", "S", "Sn", "S", "Sn", "S", "Sn", "S", "Sn", "S", "Sn", "S", "Sn", "S", "Sn", "S", "Sn", "S", "Sn", "S", "Sn", "S"], "cell": [[11.825791, 0.0, 0.0], [1.798642, 17.367253, 0.0], [0.0, 0.0, 23.731779]], "positions": [[9.797384, 5.789084, 7.0], [11.756861, 6.946901, 8.404654], [9.774408, 8.104718, 9.809308], [7.860884, 2.315634, 7.0], [9.820361, 3.473451, 8.404654], [7.837908, 4.631267, 9.809308], [7.723026, 16.209436, 7.0], [7.88386, 0.0, 8.404654], [5.901407, 1.157817, 9.809308], [9.728455, 12.735985, 7.0], [11.687932, 13.893802, 8.404654], [9.705479, 15.051619, 9.809308], [7.791955, 9.262535, 7.0], [9.751432, 10.420352, 8.404654], [7.768978, 11.578169, 9.809308], [5.855454, 5.789084, 7.0], [7.814931, 6.946901, 8.404654], [5.832478, 8.104718, 9.809308], [3.918954, 2.315634, 7.0], [5.878431, 3.473451, 8.404654], [3.895977, 4.631267, 9.809308], [3.781095, 16.209436, 7.0], [3.94193, 0.0, 8.404654], [1.959477, 1.157817, 9.809308], [5.786525, 12.735985, 7.0], [7.746002, 13.893802, 8.404654], [5.763549, 15.051619, 9.809308], [3.850025, 9.262535, 7.0], [5.809501, 10.420352, 8.404654], [3.827048, 11.578169, 9.809308], [1.913524, 5.789084, 7.0], [3.873001, 6.946901, 8.404654], [1.890548, 8.104718, 9.809308], [11.802814, 2.315634, 7.0], [1.9365, 3.473451, 8.404654], [11.779838, 4.631267, 9.809308], [11.664956, 16.209436, 7.0], [0.0, 0.0, 8.404654], [9.843337, 1.157817, 9.809308], [1.844595, 12.735985, 7.0], [3.804072, 13.893802, 8.404654], [1.821618, 15.051619, 9.809308], [11.733885, 9.262535, 7.0], [1.867571, 10.420352, 8.404654], [11.710909, 11.578169, 9.809308], [9.317805, 2.921148, 13.778308], [6.683981, 3.207936, 14.199149], [6.361357, 2.921148, 16.731779], [6.384207, 0.313394, 16.310938], [7.860226, 17.393859, 13.778308], [3.427759, 0.313394, 14.199149], [4.903778, 17.393859, 16.731779], [4.926628, 14.786105, 16.310938], [9.917352, 8.710232, 13.778308], [7.283528, 8.997021, 14.199149], [6.960905, 8.710232, 16.731779], [6.983754, 6.102478, 16.310938], [6.661131, 5.81569, 13.778308], [4.027307, 6.102478, 14.199149], [3.704683, 5.81569, 16.731779], [3.727533, 3.207936, 16.310938], [3.40491, 2.921148, 13.778308], [0.771085, 3.207936, 14.199149], [12.274253, 2.921148, 16.731779], [0.471312, 0.313394, 16.310938], [13.773121, 17.393859, 13.778308], [9.340654, 0.313394, 14.199149], [10.816673, 17.393859, 16.731779], [10.839523, 14.786105, 16.310938], [10.5169, 14.499317, 13.778308], [7.883075, 14.786105, 14.199149], [7.560452, 14.499317, 16.731779], [7.583302, 11.891563, 16.310938], [7.260678, 11.604774, 13.778308], [4.626854, 11.891563, 14.199149], [4.304231, 11.604774, 16.731779], [4.32708, 8.997021, 16.310938], [4.004457, 8.710232, 13.778308], [1.370633, 8.997021, 14.199149], [12.8738, 8.710232, 16.731779], [1.070859, 6.102478, 16.310938], [12.574026, 5.81569, 13.778308], [9.940202, 6.102478, 14.199149], [9.617579, 5.81569, 16.731779], [9.640428, 3.207936, 16.310938], [4.604004, 14.499317, 13.778308], [1.97018, 14.786105, 14.199149], [13.473347, 14.499317, 16.731779], [1.670406, 11.891563, 16.310938], [13.173574, 11.604774, 13.778308], [10.539749, 11.891563, 14.199149], [10.217126, 11.604774, 16.731779], [10.239976, 8.997021, 16.310938]]}, "relaxed": {"symbols": ["Te", "Pt", "Te", "Te", "Pt", "Te", "Te", "Pt", "Te", "Te", "Pt", "Te", "Te", "Pt", "Te", "Te", "Pt", "Te", "Te", "Pt", "Te", "Te", "Pt", "Te", "Te", "Pt", "Te", "Te", "Pt", "Te", "Te", "Pt", "Te", "Te", "Pt", "Te", "Te", "Pt", "Te", "Te", "Pt", "Te", "Te", "Pt", "Te", "Sn", "S", "Sn", "S", "Sn", "S", "Sn", "S", "Sn", "S", "Sn", "S", "Sn", "S", "Sn", "S", "Sn", "S", "Sn", "S", "Sn", "S", "Sn", "S", "Sn", "S", "Sn", "S", "Sn", "S", "Sn", "S", "Sn", "S", "Sn", "S", "Sn", "S", "Sn", "S", "Sn", "S", "Sn", "S", "Sn", "S", "Sn", "S"], "cell": [[11.825791, 0.0, 0.0], [1.798642, 17.367253, 0.0], [0.0, 0.0, 23.171094]], "positions": [[9.793588, 5.771431, 7.011679], [11.760333, 6.936609, 8.426456], [9.762737, 8.097195, 9.790788], [7.83805, 2.310975, 7.010739], [9.81492, 3.469438, 8.404671], [7.844698, 4.638864, 9.808552], [7.711506, 16.206344, 7.010154], [7.873021, 0.010537, 8.419242], [5.895304, 1.197357, 9.804083], [9.738956, 12.712317, 7.009853], [11.683584, 13.897282, 8.438083], [9.682412, 15.065549, 9.801518], [7.76677, 9.238964, 7.006867], [9.752842, 10.403128, 8.392361], [7.787831, 11.58219, 9.776825], [5.823231, 5.79079, 7.0], [7.800013, 6.937672, 8.399362], [5.841645, 8.110103, 9.823068], [3.899441, 2.320836, 7.022671], [5.866327, 3.490437, 8.409315], [3.907069, 4.669969, 9.828209], [3.769158, 16.199119, 7.024305], [3.938964, 0.010133, 8.410913], [1.970066, 1.172598, 9.832106], [5.754957, 12.715497, 7.013226], [7.741119, 13.891837, 8.382617], [5.792621, 15.069225, 9.801608], [3.82911, 9.265265, 7.022867], [5.799173, 10.417265, 8.421412], [3.833357, 11.594752, 9.840079], [1.909403, 5.777302, 7.029608], [3.867158, 6.960295, 8.421441], [1.897761, 8.11919, 9.838116], [11.807936, 2.305736, 7.023625], [1.937852, 3.478639, 8.439781], [11.768544, 4.634787, 9.826799], [11.654021, 16.200005, 7.035872], [9.2e-05, 0.004277, 8.42576], [9.846591, 1.177931, 9.818253], [1.833122, 12.731944, 7.043717], [3.800863, 13.898402, 8.434841], [1.825766, 15.077496, 9.838244], [11.749497, 9.233025, 7.017754], [1.865679, 10.424378, 8.4371], [11.700163, 11.576611, 9.823266], [9.320204, 2.936933, 13.173519], [6.687767, 3.186948, 13.560121], [6.3673, 2.942259, 16.123918], [6.394165, 0.300298, 15.776561], [6.079723, 0.016791, 13.226125], [3.442163, 0.272531, 13.573387], [3.108114, 0.041769, 16.132802], [4.94259, 14.770143, 15.765214], [9.938456, 8.754809, 13.236821], [7.285982, 8.975992, 13.562705], [6.964103, 8.724166, 16.122484], [6.997882, 6.085814, 15.734768], [6.658735, 5.839306, 13.181044], [4.026169, 6.089908, 13.570539], [3.701645, 5.832316, 16.131483], [3.740639, 3.195863, 15.729046], [3.405671, 2.910277, 13.18035], [0.780751, 3.189888, 13.568708], [0.449724, 2.937316, 16.128084], [0.486749, 0.303448, 15.721673], [0.135223, 0.030947, 13.177572], [9.340358, 0.292466, 13.594733], [9.02482, 0.044624, 16.150806], [10.843267, 14.77469, 15.787249], [10.545411, 14.512244, 13.228819], [7.895778, 14.737096, 13.571229], [7.573159, 14.516255, 16.136036], [7.592598, 11.867767, 15.829661], [7.257522, 11.639576, 13.277257], [4.611769, 11.863563, 13.609628], [4.296424, 11.611215, 16.156005], [4.339494, 8.980264, 15.727825], [3.988349, 8.728585, 13.175257], [1.362809, 8.990324, 13.592219], [1.048983, 8.725797, 16.151087], [1.081595, 6.090746, 15.739685], [0.755814, 5.831254, 13.176032], [9.94796, 6.093645, 13.551127], [9.624655, 5.835909, 16.115918], [9.652994, 3.197758, 15.726745], [4.575828, 14.504625, 13.22884], [1.954463, 14.763164, 13.62782], [1.644007, 14.509251, 16.171094], [1.677292, 11.880142, 15.751834], [1.353776, 11.625228, 13.192236], [10.539988, 11.869023, 13.584752], [10.229292, 11.622458, 16.149879], [10.24653, 8.978272, 15.803878]]}}, "run_times": ["r²SCAN+rVV10 relaxation of a free sheet in VASP, on 8×8 k-points, 2 runs (3 to 4 atoms): 242 to 1,563 s each on 16 vCPUs (AMD EPYC).", "r²SCAN and HSE06 bands of a free sheet in VASP, on 12×12 k-points, 2 runs (3 to 4 atoms): 158 to 526 s each on 16 vCPUs (AMD EPYC, Intel Xeon).", "r²SCAN bands of a free sheet with spin–orbit coupling in VASP, on 24×24 k-points (3 atoms): 163 s on 16 vCPUs (Intel Xeon).", "r²SCAN bands of a free sheet with spin–orbit coupling in VASP, on 36×36 k-points (4 atoms): 2,094 s on 16 vCPUs (AMD EPYC).", "r²SCAN+rVV10 search for the stack's spacing in VASP, on 2×2 k-points (93 atoms): 16,606 s on 60 vCPUs (AMD EPYC).", "r²SCAN+rVV10 relaxation of the stack in VASP, on 2×2 k-points, 2 runs (93 atoms): 2,029 to 7,311 s each on 60 vCPUs (AMD EPYC).", "r²SCAN+rVV10 energy and dipole of the stack in VASP, on 2×2 k-points (93 atoms): 1,356 s on 60 vCPUs (AMD EPYC).", "r²SCAN+rVV10 energy and dipole of the stack's lower sheet in VASP, on 2×2 k-points (45 atoms): 3,618 s on 60 vCPUs (AMD EPYC).", "r²SCAN+rVV10 energy and dipole of the stack's upper sheet in VASP, on 2×2 k-points (48 atoms): 780 s on 60 vCPUs (Intel Xeon)."]}